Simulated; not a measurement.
{"property": "capture of carriers at a defect's level", "host": "β-Si₃N₄", "formula": "Si3N4", "space_group": "P6_3/m", "defect": "C on a site of Si next to O on a site of N", "symbol": "C_Si–O_N", "level": "(-1/-2)", "lies_on": "site 2 of N's 2 kinds (3 Si at a mean 1.74 Å in the crystal)", "method": "Every value is calculated by DFT, and not measured, in our plane-wave PAW DFT code. Each is under its method's name: the screened hybrid HSE06; DD-r²SCAN, which is r²SCAN with a share of 1/ε∞ = 0.248 of unscreened exact exchange; the middle-range hybrid HISS; or plain r²SCAN, whose gap is too narrow. The cell has 168 sites, on r²SCAN's lattice, with one mean-value k-point and smooth cutoffs centred on 510 eV (HSE06 and HISS) and 540 eV (DD-r²SCAN and r²SCAN). Each charge's start came from a search of many sites, shapes and spins in r²SCAN and HSE06, on an earlier build. HSE06 relaxed those starts. To find two states that a downhill path joins, one charge's structure is then given the other charge and relaxed. Each method relaxed both states at those spins, and followed each along the line through the minima, with closed shells kept unpolarised. Lower electronic states were searched for at both minima's structures, and not at the other points. The points take a looser SCF tolerance than the default, which moved a test's energy by under 0.2 meV. Where the carrier leaves its orbital on the defect, the difference of the two curves is extended as a straight line. Levels have Kumagai and Oba's correction (Phys. Rev. B 89, 195205), and count from that method's own band edges. The ions beyond the cell are added, as a second vibration that a point charge displaces, to the relaxation energies, Huang–Rhys factors, light, barriers and cross-sections. Cross-sections follow Alkauskas, Yan and Van de Walle (Phys. Rev. B 90, 075202), on each method's anharmonic curves. All take HSE06's electron–phonon coupling with the bands within 26 meV of the edge, uncorrected for the cell's charge, and a point charge's Sommerfeld factor at HSE06's harmonic mean mass. That analysis is by our own code. There is no spin–orbit coupling, dispersion term, vibrational entropy or narrowing of the gap by vibrations.", "lab_check": {"result": "This kind missed most of the marks that were set before it was compared with measurements. Only its levels passed. The figures are HSE06's, mostly for Si, Ge and GaN, and no gate oxide or silicon nitride was checked.", "levels": "Passed in HSE06 and DD-r²SCAN, and missed in the other two. 55 of 57 were found, and missed by 0.13 eV on average (10% of the gap), and by up to 0.67. DD-r²SCAN's missed by 0.13, HISS's by 0.18 and r²SCAN's by 0.28. Differences within a host missed by 0.14 eV, which is 90% of their mean size, though those over 0.2 eV had the right sign in 93% of pairs. The only three in oxides (Ga₂O₃ and ZnO) were all about 0.4 eV too shallow (34 to 71% of their depth). HSE06's gaps of GaN and AlN are 8% too narrow, and the other hybrids' 5 to 16% too wide. Oxides' gaps may be further off.", "relaxation_energies": "Missed. 20 were too large by 0.17 eV on average (53% of the measured mean), as an offset and not a factor, and the other hybrids' were larger still. In GaN about 0.07 eV of that comes from how the measured ones are defined. Changes within a host were good to 28%, and those over 0.1 eV had the right sign in 96% of pairs. Ten phonon energies were 37% too low, largely as they leave out the ions beyond the cell.", "light": "Missed. All 16 energies were too low, by 0.45 eV on average (17%; DD-r²SCAN's missed by 12% and HISS's by 11%) and by up to 1.3 in ZnO, though changes over 0.2 eV within a host all had the right sign. Ten widths in GaN were within 11% on average, but their order was unreliable.", "cross_sections": "Missed badly. 30 of 44 got a value. The 16 that release under three times their relaxation energy were off by a median factor of 10, and by up to 10⁵. The other 14 were off by a median factor of about 6,000, and by up to 10¹⁰ or more, nearly all too low, as were all 7 at attractive centres.", "barriers": "Missed. The cross-sections' own had a value for only 11, which missed by 0.02 eV on average, or as much as their size. Of the 16 classical barriers on the curves, 8 were under 0.1 eV, and the rest were 0.12 to 2.3 eV. So a high barrier or a small cross-section here doesn't show that the real capture is slow."}, "known_error": "A random sample, of 69 levels of 25 defects, was repeated in HSE06 in a cell about twice as large, at one k-point. In gaps over 2 eV the levels moved by 0.3% of the gap on average, the relaxation energies by 1.5% of their mean and the barriers by 5% of theirs. In narrower gaps those were 1.3%, 7% and 27%, the last mostly in a few cases. Cross-sections typically moved under twofold, but at worst by over 10⁵ (in Ge). By the later, fuller set of those repeats, about one in nine distances between the minima, and one in seven Huang–Rhys factors, moved by 10% or more. Searching 26 crossings in all coordinates changed their barriers by about 20% of their mean, and lowered 5 by over 0.1 eV. In a small cell, VASP's HSE06 repeated 172 sums of the two relaxation energies to 0.3% of their mean in the wider gaps, and to 0.5% in the narrower. In one more it ended in another electronic state, and was 55% higher. A barrier that rests on an extended curve is rough. Searching 61 defects again, with three times the random moves, found a lower state at 7 of their 183 stable charges (4%).", "definitions": "Q is the mass-weighted distance along the straight line from the higher charge's minimum (x = 0) to the lower's (x = 1). A charge's relaxation energy is its energy at the other's structure above its own minimum. Its phonon energy is from the cell's curvature along Q about that minimum, and its Huang–Rhys factor counts the phonons in its relaxation. A barrier on the curves is the least classical energy at which the two states meet, with the carrier at its band's edge. Tunnelling or a crossing off the line can make a real activation energy far lower, and a repulsive centre's field adds to it. Marcus's is (released − λ)²/4λ, for the mean relaxation energy λ, where the two are within twofold. A capture is inverted if it releases more than the final charge's relaxation energy. Light's energies are vertical ones, between the level and that band's edge. They're given where they lie in the gap and both charges keep the carrier on the defect, and don't show that it glows. A width is at half height, for a Gaussian. It takes one vibration along the line for all those in the cell, and so is narrower than they would give wherever soft and stiff ones both take part. A cross-section is for direct capture by many phonons alone, into one final structure, and is the coefficient over √(3kT/m), with the density-of-states mass. It leaves out capture through excited or hydrogen-like states, other vibrations, Auger capture and light, so a real one can be far larger. The carrier is taken to be in its band, though many oxides trap holes by themselves. A host's atom between the sites, with an empty site beside it, has sometimes just swung aside by about 1 Å, with its bonds whole. A small v is a vacancy.", "notes_with_values_in_HSE06_unless_they_name_another_method": ["Some of these results are doubtful; see the notes after them."], "band_gap_eV": {"HSE06": 5.77, "DD-r²SCAN": 6.95, "HISS": 6.62, "r²SCAN": 4.99}, "level_above_valence_band_eV": {"HSE06": 5.77, "DD-r²SCAN": 6.34, "HISS": 6.43, "r²SCAN": 5.05}, "distance_between_the_minima_u½Å": {"HSE06": 2.04, "DD-r²SCAN": 2.03, "HISS": 2.02, "r²SCAN": 2.02}, "longest_move_of_an_atom_Å": {"HSE06": 0.19, "DD-r²SCAN": 0.19, "HISS": 0.19, "r²SCAN": 0.18}, "part_of_each_relaxation_energy_from_ions_beyond_the_cell_eV": 0.21, "states": [{"charge": -1, "net_spin_μB": 0, "structure_in_HSE06": "One O lies 0.30 Å from a 3-fold site of N, with 2 Si at 1.62 to 1.64 Å. One C lies 0.90 Å from a 4-fold site of Si, with 3 N at 1.50 to 1.52 Å and 1 Si at 1.95 Å. Those two atoms are 2.93 Å apart.", "relaxation_energy_eV": {"HSE06": 1.81, "DD-r²SCAN": 1.93, "HISS": 1.97, "r²SCAN": 1.76}, "phonon_energy_meV": {"HSE06": 57, "DD-r²SCAN": 59, "HISS": 60, "r²SCAN": 56}, "Huang_Rhys_factor": {"HSE06": 30.0, "DD-r²SCAN": 31.0, "HISS": 31.0, "r²SCAN": 29.0}}, {"charge": -2, "net_spin_μB": 1, "structure_in_HSE06": "One O lies on a 3-fold site of N, with 2 Si at 1.63 Å. One C lies 0.89 Å from a 4-fold site of Si, with 3 N at 1.47 to 1.50 Å and 1 Si at 1.91 Å. Those two atoms are 2.90 Å apart.", "relaxation_is_a_rough_one_from_an_extended_curve_in": "HSE06, DD-r²SCAN, HISS and r²SCAN", "relaxation_energy_eV": {"HSE06": 1.42, "DD-r²SCAN": 1.36, "HISS": 1.35, "r²SCAN": 1.33}, "phonon_energy_meV": {"HSE06": 53, "DD-r²SCAN": 56, "HISS": 57, "r²SCAN": 52}, "Huang_Rhys_factor": {"HSE06": 24.0, "DD-r²SCAN": 22.0, "HISS": 22.0, "r²SCAN": 23.0}}], "electron_capture": {"reaction": "C_Si–O_N(-1) + e⁻ → C_Si–O_N(-2)", "centre": "repulsive", "energy_released_eV": {"HSE06": -0.01, "DD-r²SCAN": 0.61, "HISS": 0.19, "r²SCAN": -0.06}, "barrier_rests_on_an_extended_curve_in": "HSE06 and r²SCAN", "Marcus's_barrier_eV": {"HSE06": 0.41, "DD-r²SCAN": 0.16, "HISS": 0.33, "r²SCAN": 0.42}, "absorbed_light_that_frees_the_carrier_eV": {"HSE06": 1.81, "DD-r²SCAN": 2.54, "HISS": 2.16, "r²SCAN": 1.7}, "direct_multiphonon_cross_section_at_300_K_cm²": {"HSE06": 2.2e-23, "DD-r²SCAN": 5.4e-19, "HISS": 3.1e-22, "r²SCAN": 1.4e-23}, "its_range_among_the_hybrids_in_decades": 4.4, "in_HSE06": {"coupling_eV_per_u½Å": 0.058, "coupling_taken_at": "C_Si–O_N(-2)", "Sommerfeld_factor_at_300_K": 0.0019, "coefficient_at_300_K_cm³_per_s": 3.1e-16, "cross_section_cm²": {"150 K": "under 1e-24", "450 K": 2.1e-21}, "its_activation_energy_near_300_K_eV": 0.32}}, "hole_capture": {"reaction": "C_Si–O_N(-2) + h⁺ → C_Si–O_N(-1)", "centre": "attractive", "energy_released_eV": {"HSE06": 5.77, "DD-r²SCAN": 6.34, "HISS": 6.43, "r²SCAN": 5.05}, "barrier_rests_on_an_extended_curve_in": "HSE06, DD-r²SCAN, HISS and r²SCAN", "barrier_on_the_curves_eV": {"HSE06": "over 1.4", "DD-r²SCAN": "over 2.5", "HISS": "over 2.5"}, "Marcus's_barrier_eV": {"HSE06": "over 2.5", "DD-r²SCAN": "over 2.5", "HISS": "over 2.5", "r²SCAN": 1.98}, "emitted_light_eV": {"HSE06": 3.96, "DD-r²SCAN": 4.41, "HISS": 4.46, "r²SCAN": 3.29}, "its_width_at_0_K_eV": {"HSE06": 0.83, "DD-r²SCAN": 0.86, "HISS": 0.88, "r²SCAN": 0.82}, "doubts_on_the_cross_section": "An attractive centre often captures much faster through its hydrogen-like states.", "direct_multiphonon_cross_section_at_300_K_cm²": {"DD-r²SCAN": "under 1e-24", "HISS": "under 1e-24", "r²SCAN": "under 1e-24"}, "in_HSE06": {"coupling_eV_per_u½Å": 0.011, "coupling_taken_at": "C_Si–O_N(-2)", "Sommerfeld_factor_at_300_K": 41.0}}, "agreement_between_methods": {"the_level_lies": {"outside the gap": "HSE06 and r²SCAN", "in the gap's upper half": "DD-r²SCAN and HISS"}, "the_lower_barrier_on_the_curves_is": {"the electron's": "DD-r²SCAN, HISS and r²SCAN"}, "the_electron's_capture_is": {"not inverted": "HSE06, DD-r²SCAN, HISS and r²SCAN"}, "the_hole's_capture_is": {"inverted": "HSE06, DD-r²SCAN, HISS and r²SCAN"}, "range_of_λ_among_the_hybrids_as_percent_of_its_mean": 3}, "atoms_in_HSE06": {"orbital_that_takes_the_carrier": "By Löwdin's projections at x = 0.5 and one k-point, which can make like atoms differ, it has 24% on Si5 (mostly p), 18% on Si4 (mostly p), 8% on C1 (mostly p) and 7% on N3 (mostly s), and 9% on the half of the atoms that is furthest from the defect.", "bonds_and_near_distances_that_change_most_Å_from_-1_to_-2": ["Si4–Si5 2.87 → 2.52", "Si5–N5 1.739 → 1.840", "Si4–N4 1.714 → 1.802", "N3–C1 1.525 → 1.471", "Si3–C1 1.951 → 1.908", "Si5–N7 1.762 → 1.798", "N6–Si6 1.746 → 1.713"], "columns": "atom | place at x = 0, in Å from the defect's middle | move to x = 1, in Å | moments at x = 0 and 1, in μB | Bader charges likewise", "nearest_atoms": ["O1 | -0.68 0.40 1.24 | 0.01 0.01 -0.01 | 0.00 0.00 | -1.68 -1.68", "C1 | 0.68 -0.40 -1.24 | 0.01 0.11 -0.01 | 0.00 0.05 | 0.43 0.42", "N1 | -0.50 0.33 -1.81 | 0.02 0.11 -0.02 | 0.00 0.01 | -1.95 -1.96", "N2 | 1.75 0.41 -0.57 | 0.04 0.07 -0.02 | 0.00 0.01 | -1.95 -1.98", "N3 | 0.46 -1.76 -0.58 | 0.00 0.16 -0.03 | 0.00 0.10 | -1.97 -2.03", "Si1 | 0.24 -0.12 2.47 | 0.00 -0.05 -0.04 | 0.00 0.00 | 3.23 3.23", "Si2 | -2.18 1.02 1.06 | 0.01 0.00 -0.01 | 0.00 0.00 | 3.22 3.22", "Si3 | 0.41 -0.24 -3.16 | 0.01 -0.01 0.03 | 0.00 0.00 | 3.16 3.15", "Si4 | 0.49 -2.83 -1.96 | -0.03 -0.05 0.17 | 0.00 0.21 | 3.18 2.97", "N4 | 0.45 -1.96 -3.43 | 0.00 -0.02 0.09 | 0.00 0.00 | -2.40 -2.38", "N5 | 0.42 -1.84 2.42 | -0.01 -0.04 -0.07 | 0.00 0.00 | -2.39 -2.38", "Si5 | 0.46 -2.70 0.91 | -0.02 -0.07 -0.17 | 0.00 0.24 | 3.16 2.81", "N6 | -0.92 -3.79 0.95 | -0.06 -0.03 0.04 | 0.00 0.06 | -2.39 -2.41", "N7 | 1.82 -3.81 0.95 | 0.04 -0.02 0.04 | 0.00 0.05 | -2.38 -2.39", "Si6 | -1.72 -4.33 2.41 | -0.03 -0.01 0.02 | 0.00 0.02 | 3.18 3.18"]}, "curves_in_HSE06": {"columns": "x | Q in u½Å | the cell's energy in eV above its own minimum, of C_Si–O_N(-1) | of C_Si–O_N(-2). Brackets mark a point that the curve leaves out, as one charge's electrons are changing their state there or before it, and a dash one that wasn't obtained.", "points": ["-1.28 | -2.61 | 2.599 | –", "-0.94 | -1.92 | 1.399 | –", "-0.61 | -1.25 | 0.599 | (1.367)", "-0.30 | -0.60 | 0.139 | (0.916)", "0.00 | 0.00 | 0.000 | (0.748)", "0.25 | 0.51 | 0.100 | (0.563)", "0.50 | 1.02 | 0.401 | 0.294", "0.75 | 1.53 | 0.903 | 0.082", "1.00 | 2.04 | 1.607 | 0.000", "1.33 | 2.72 | 2.855 | 0.174", "1.61 | 3.29 | 4.125 | 0.620", "1.90 | 3.88 | (5.466) | 1.416", "2.20 | 4.48 | – | (2.595)"]}, "host_crystal": {"primitive_cell_Å": ["0.0000 0.0000 -2.9061", "3.8027 -6.5865 0.0000", "-7.6055 0.0000 0.0000"], "supercell_matrix": [[0, 2, 1], [0, 1, -1], [-4, -1, 0]], "nearest_image_Å": 13.2, "means_over_directions_in_r²SCAN": {"optical_permittivity": 4.02, "static_permittivity": 7.75, "mean_longitudinal_optical_phonon_meV": 130}, "masses_of_one_band_and_valley_in_HSE06": {"electron": {"density_of_states": 0.71, "harmonic_mean": 0.47}, "hole": {"density_of_states": 1.0, "harmonic_mean": 0.96}}}, "notes_on_the_results": {"notes_with_values_in_HSE06_unless_they_name_another_method": ["This C_Si–O_N(-2) lies 1.16 eV above the lowest that was found at that charge, and so is metastable. The level between the two charges' lowest states is at 4.62 eV from the valence band's edge.", "In HSE06 and r²SCAN the level lies outside the gap, so one of the two charges would give up its carrier to a band."]}, "run_times": ["HSE06 relaxation and search for lower electronic states in our DFT code, 4 runs (168 atoms): 17 to 31 s each on one H100.", "HSE06 in our DFT code: both charges' relaxations, the points of both curves, and the searches for lower electronic states (168 atoms): 130 s on one H100.", "HSE06 relaxation of the perfect supercell, and band edges in the primitive cell, in our DFT code (168 atoms): 12 s on one H200.", "HSE06 electron–phonon couplings with the band edges in our DFT code (168 atoms): 77 s on one H100.", "DD-r²SCAN in our DFT code: both charges' relaxations, the points of both curves, and the searches for lower electronic states (168 atoms): 201 s on one H100.", "DD-r²SCAN relaxation of the perfect supercell, and band edges in the primitive cell, in our DFT code (168 atoms): 16 s on one H200.", "HISS in our DFT code: both charges' relaxations, the points of both curves, and the searches for lower electronic states (168 atoms): 175 s on one H100.", "HISS relaxation of the perfect supercell, and band edges in the primitive cell, in our DFT code (168 atoms): 27 s on one H200.", "r²SCAN in our DFT code: both charges' relaxations, the points of both curves, and the searches for lower electronic states (168 atoms): 591 s on 32 vCPUs (AMD EPYC 9755).", "r²SCAN relaxation of the perfect supercell, and band edges in the primitive cell, in our DFT code (168 atoms): 9 s on 32 vCPUs (AMD EPYC)."]}